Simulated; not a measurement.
{"formula": "CsCdAsCl6", "space_group": "P312", "property": "spin–orbit splittings at the band edges", "method": {"name": "r²SCAN with spin–orbit coupling", "program": "dft", "known_error": "In our tests on 11 semiconductors with no atom heavier than tellurium, r²SCAN's split-off energies were typically 5% under the measured ones (in Carrier and Wei, arXiv:cond-mat/0403409), while its gaps are usually too narrow, and its spin splittings have had only one test against measurement (Sakano et al., arXiv:1205.3005)."}, "notes": ["The bands, and so the gap, were made self-consistent with spin–orbit coupling, with no atom moved.", "Coordinates of k are in the reciprocal axes of the conventional cell.", "The remaining notes are on the crystal's structure and ground state.", "The gap of a halide in r²SCAN+rVV10 is typically 25 to 35% too narrow, by our tests."], "structure": {"cell": {"a": 6.626, "c": 7.739}, "sites": [["Cs", "1a", 0, 0, 0], ["Cd", "1d", "1/3", "2/3", 0.5], ["As", "1f", "2/3", "1/3", 0.5], ["Cl", "6l", 0.3748, 0.0135, 0.6899]], "relaxed_in": "r²SCAN+rVV10", "starting_structure": "a calculated one from the Alexandria database"}, "values": {"r²SCAN_gap_without_the_coupling_eV": 3.85, "r²SCAN_gap_with_the_coupling_eV": 3.75, "valence_top_at": "near k = (0.17, 0, 0.5)", "conduction_bottom_at": "near k = (0.33, 0.33, 0.29)", "valence_spin_splitting_meV": 1, "conduction_spin_splitting_meV": 160}, "ground_state": {"method": "r²SCAN+rVV10", "program": "dft", "energy_above_hull_meV_per_atom": 82, "magnetic_order": "none"}, "notes_on_the_results": {"notes": ["Without the coupling, neither edge is a threefold level that lies clear of the other bands, so no split-off energy is given.", "Spins at the valence edge: the band's two branches lie within 1 meV of each other. The edge lies 0.183 Å⁻¹ from A, where time reversal makes them meet, and 2.7 meV higher than the band there. That is more than the splitting, so the edge has been moved by something else, and no linear coefficient describes it.", "Spins at the conduction edge: the band's two branches lie 165 meV apart, with their spins along [0 0 1]. The edge is a valley away from the k-points at which time reversal makes them meet, so it has no linear coefficient. Of such points the band comes nearest to the edge at A, 154 meV higher, near which its branches part by 2αk, with α of 0.25 eV Å across [0 0 1] and next to nothing along it."]}, "run_times": {"this_property": ["r²SCAN single point, 2 runs (9 atoms): 3 s (48 k-points) and 6 s (150 k-points) on 4 vCPUs (AMD EPYC).", "r²SCAN single point with band energies, 2 runs (9 atoms, 48 k-points): 11 s (bands at 20 k-points) and 13 s (bands at 35 k-points) on 4 vCPUs (AMD EPYC).", "r²SCAN+SOC single point with band energies (9 atoms, 48 k-points, with a search for the band edges over many further k-points): 17 s on 16 vCPUs (AMD EPYC).", "Together these used 6.7 vCPU-minutes."]}}